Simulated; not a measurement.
{"formula": "Ca2Au3In", "space_group": "Fmmm", "property": "orbital make-up of the electronic states", "method": {"name": "r²SCAN, with Löwdin's projections of the states", "program": "our DFT code", "known_error": "In our tests on 61 crystals, our DFT code and VASP agreed within 0.05 eV on a centre and 1 point on a share nine times in ten, but another choice of orbitals often changes a share by 10 to 60% of itself, and typically moves a centre by 0.1 eV, or by 0.3 for an early metal's d and 0.7 for a metal's p."}, "notes": ["Our DFT code projects the states on free atoms' orbitals, made orthogonal by Löwdin's method, and our own script averages over energy, so counts and shares are approximate.", "A shell's centre is the mean energy of the middle 80% of its filled states, over all its element's atoms, and its marks are the means around their 10% and 90% points. Its count includes its share of the bonds, so a formally empty shell has one too.", "Energies are from the Fermi level, and states are counted down to −12 eV, or −17 for In 5s and In 5p. A shell may have gaps between its marks, so its centre is a mean and needn't be a level. Weight in a distant band can pull a mark far out, and the centre too.", "Densities of states are of both spins, and are converged to about 5%, except beside narrow peaks and in dips. Those at the Fermi level are averaged over about 0.1 eV, so beside a steep edge they take in its tail.", "The rest of the states lies in shells that aren't named, such as most elements' outer s, or in no orbital, as between the atoms. Most metals' empty p shells aren't projected on, so their neighbours' counts and shares take in part of that weight.", "The empty d shell of Ca is projected on for the shares, and not for the counts.", "The d shell of Ca is wide enough to take in part of the neighbours' states, so its weight at the Fermi level can be too high.", "These states are calculated without spin–orbit coupling, which would split Au 5d and In 5p."], "values": {"filled_shells": {"Au 5d": {"electrons_per_atom": 9.8, "centre_eV": -4.44, "lower_mark_eV": -5.6, "upper_mark_eV": -3.2}, "In 5s": {"electrons_per_atom": 1.6, "centre_eV": -5.54, "lower_mark_eV": -7.6, "upper_mark_eV": -1.4}, "In 5p": {"electrons_per_atom": 2.8, "centre_eV": -2.35, "lower_mark_eV": -5.5, "upper_mark_eV": -0.2}}, "states_at_the_fermi_level_per_eV_per_atom": 0.46, "mean_states_per_eV_per_atom_in_ranges_from_the_fermi_level": {"−1.5 to 0 eV": 0.36, "−0.3 to 0 eV": 0.57, "0 to 0.3 eV": 0.36, "0 to 1.5 eV": 0.43}, "shares_at_the_fermi_level_percent": {"In 5p": 36, "Ca 3d": 26, "Au 5d": 7, "In 5s": 2, "the rest": 28}, "states_at_the_fermi_level_per_eV_per_atom_of_its_element": {"Ca 3d": 0.36, "Au 5d": 0.066, "In 5s": 0.055, "In 5p": 0.99}}, "structure": {"cell": {"a": 7.123, "b": 9.549, "c": 16.374}, "sites": [["Ca", "8f", 0.25, 0.25, 0.25], ["Ca", "8g", 0.2409, 0, 0], ["Au", "8i", 0, 0, 0.1673], ["Au", "16m", 0, 0.2471, 0.4156], ["In", "8i", 0, 0, 0.3334]], "relaxed_in": "r²SCAN", "starting_structure": "a calculated one from the Alexandria database"}, "ground_state": {"method": "r²SCAN", "program": "our DFT code", "energy_above_hull_meV_per_atom": 57, "magnetic_order": "none"}, "notes_on_the_results": {"notes": ["Within 1.5 eV of the Fermi level the density of states, per eV and atom and averaged over about 0.1 eV, is highest (0.64) at +0.60 eV. Within 1.5 eV of the Fermi level it is lowest (0.26) at the lower end of that range."]}, "run_times": {"this_property": ["Our DFT code, r²SCAN single point with density of states, 2 runs (12 atoms, 7×7×7 k-mesh, 12×12×12 k-mesh for the density of states): 77 to 87 s each on 16 vCPUs (Intel Xeon).", "Of these, the runs added for the analysis of the shells (methods run: r²SCAN) used 21 vCPU-minutes.", "Of these, the runs added for the analysis of the Fermi level (methods run: r²SCAN) used 23 vCPU-minutes.", "A calculation may also rest on runs that weren't added for it."]}}